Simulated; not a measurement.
{"series": "Exchange of NEtMe in Ge(NEtMe)4 with a co-reactant, in the gas", "what_changes": "the co-reactant", "about": "These values are gathered from the members' own records, and the series may have further members that aren't given here. A pair of members is compared in the methods that have both. The methods disagree on it if two put it in opposite orders, each by more than any stated margin, and it's otherwise too close to tell if one is within that margin. Signs are counted likewise. A percentage is null where the mean size is within the margin. Agreement between methods doesn't show that they're right.", "quantities": [{"quantity": "the reaction's enthalpy at 298 K, in kJ/mol", "methods_and_checks": ["Single points, in Gaussian bases, on PBE0-D3(BJ) structures, with shared vibrational and spin–orbit terms. CCSD(T) is in a triple-zeta basis, with MP2's correction to quadruple zeta. A member may never have been made. The check that follows covers only the members that are marked as within it. On 30 measured exchange enthalpies (nearly all the mean, per ligand, of replacing all of a centre's halides, methyls or hydrides with HF or water), ωB97M-V is off by a mean of 5 kJ/mol (11%), and passes the marks that were set beforehand."], "members": [{"member": "HF, which leaves F on the centre and gives H–NEtMe", "ωB97M-V": -55.0, "PBE0-D3(BJ)": -54.5, "r²SCAN-D4": -65.0, "ωB97M(2)": -56.1}, {"member": "NH3, which leaves NH2 on the centre and gives H–NEtMe", "ωB97M-V": 10.9, "PBE0-D3(BJ)": 7.7, "r²SCAN-D4": 6.8, "ωB97M(2)": 9.5}, {"member": "H2O, which leaves OH on the centre and gives H–NEtMe", "ωB97M-V": -16.2, "PBE0-D3(BJ)": -17.3, "r²SCAN-D4": -24.1, "ωB97M(2)": -18.5}, {"member": "H2S, which leaves SH on the centre and gives H–NEtMe", "ωB97M-V": -26.6, "PBE0-D3(BJ)": -37.7, "r²SCAN-D4": -35.1, "ωB97M(2)": -29.4}], "agreement": {"margin": 4.0, "all methods": {"on_each_member's_sign": {"agree": 4, "disagree": 0}, "on_each_pair's_order": {"agree": 6, "disagree": 0}}, "PBE0-D3(BJ) against ωB97M-V": {"on_each_member's_sign": {"agree": 4, "disagree": 0}, "on_each_pair's_order": {"agree": 6, "disagree": 0}, "mean_difference": -3.73, "mean_absolute_difference_as_percent_of_the_mean_size": 14.6, "mean_absolute_difference_in_changes_between_members_as_percent_of_their_mean_size": 17.7}, "r²SCAN-D4 against ωB97M-V": {"on_each_member's_sign": {"agree": 4, "disagree": 0}, "on_each_pair's_order": {"agree": 6, "disagree": 0}, "mean_difference": -7.63, "mean_absolute_difference_as_percent_of_the_mean_size": 28.1, "mean_absolute_difference_in_changes_between_members_as_percent_of_their_mean_size": 8.8}, "ωB97M(2) against ωB97M-V": {"on_each_member's_sign": {"agree": 4, "disagree": 0}, "on_each_pair's_order": {"agree": 6, "disagree": 0}, "mean_difference": -1.9, "mean_absolute_difference_as_percent_of_the_mean_size": 7.0, "mean_absolute_difference_in_changes_between_members_as_percent_of_their_mean_size": 2.9}}}, {"quantity": "the saddle point's enthalpy over the separate reactants at 298 K, in kJ/mol", "methods_and_checks": ["Single points, in Gaussian bases, on PBE0-D3(BJ) structures, with shared vibrational and spin–orbit terms. CCSD(T) is in a triple-zeta basis, with MP2's correction to quadruple zeta. A member may never have been made. The check that follows covers only the members that are marked as within it. A check on 9 measured activation energies (of β-hydride elimination from alkyls of B, Al and Ga, and of the decay of SiH4, Si2H6 and GeH4) missed its marks, as only 5 gave a saddle in PBE0. With ωB97M-V added for such saddles, 9 of the same cases give one, and ωB97M-V is off by a mean of 10 kJ/mol (6.3%), and most on Si2H6, whose saddle lies under its products. Its changes between like molecules are 83% off, and too few are clear for a verdict. Any complex of the two reactants isn't calculated here. Where a Lewis acid meets a base such as NH3 or H2O, the barrier from their complex can be higher by 100 kJ/mol or more."], "members": [{"member": "HF, which leaves F on the centre and gives H–NEtMe", "note": "The saddle lies below the separate reactants, which first bind to each other.", "ωB97M-V": -0.8, "PBE0-D3(BJ)": 1.3, "r²SCAN-D4": -12.6, "ωB97M(2)": -1.0}, {"member": "NH3, which leaves NH2 on the centre and gives H–NEtMe", "ωB97M-V": 135.5, "PBE0-D3(BJ)": 123.5, "r²SCAN-D4": 116.4, "ωB97M(2)": 134.5}, {"member": "H2O, which leaves OH on the centre and gives H–NEtMe", "ωB97M-V": 73.0, "PBE0-D3(BJ)": 68.6, "r²SCAN-D4": 57.9, "ωB97M(2)": 71.3}], "agreement": {"margin": 4.0, "all methods": {"on_each_member's_sign": {"agree": 2, "disagree": 0, "too_close_to_tell": 1}, "on_each_pair's_order": {"agree": 3, "disagree": 0}}, "PBE0-D3(BJ) against ωB97M-V": {"on_each_member's_sign": {"agree": 2, "disagree": 0, "too_close_to_tell": 1}, "on_each_pair's_order": {"agree": 3, "disagree": 0}, "mean_difference": -4.77, "mean_absolute_difference_as_percent_of_the_mean_size": 8.8, "mean_absolute_difference_in_changes_between_members_as_percent_of_their_mean_size": 10.3}, "r²SCAN-D4 against ωB97M-V": {"on_each_member's_sign": {"agree": 2, "disagree": 0, "too_close_to_tell": 1}, "on_each_pair's_order": {"agree": 3, "disagree": 0}, "mean_difference": -15.3, "mean_absolute_difference_as_percent_of_the_mean_size": 22.0, "mean_absolute_difference_in_changes_between_members_as_percent_of_their_mean_size": 5.4}, "ωB97M(2) against ωB97M-V": {"on_each_member's_sign": {"agree": 2, "disagree": 0, "too_close_to_tell": 1}, "on_each_pair's_order": {"agree": 3, "disagree": 0}, "mean_difference": -0.967, "mean_absolute_difference_as_percent_of_the_mean_size": 1.4, "mean_absolute_difference_in_changes_between_members_as_percent_of_their_mean_size": 1.1}}}]}